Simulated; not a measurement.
{"formula": "Mn2Sb2O7", "space_group": "Fd-3m", "property": "orbital make-up of the electronic states", "method": {"name": "r²SCAN+U (U = 1.7 eV on Mn), with Löwdin's projections of the states", "program": "our DFT code", "known_error": "In our tests on eleven compounds of Cr to Ni, VASP's U, which acts on other orbitals than our DFT code's, gave the d states 1 to 9 points more of the valence edge, in one made the lowest empty state another band's, and moved the d states' centre up by up to 0.4 eV and the anion's p down by up to 0.6 in the five where those were compared, while another choice of orbitals often changes a share by 10 to 60% of itself."}, "notes": ["Our DFT code projects the states on free atoms' orbitals, made orthogonal by Löwdin's method, and our own script averages over energy, so counts and shares are approximate.", "A shell's centre is the mean energy of the middle 80% of its filled states, over all its element's atoms, and its marks are the means around their 10% and 90% points. Its count includes its share of the bonds, so a formally empty shell has one too.", "What a shell has below the lowest energy that is counted, as in the 2s bands of N, O and F, is left out, so its count can be short.", "Energies are from the valence-band top, and states are counted down to −12 eV, or −17 for Sb 5s. A shell may have gaps between its marks, so its centre is a mean and needn't be a level. Weight in a distant band can pull a mark far out, and the centre too.", "The U lowers the filled states of the shell that it acts on and raises the empty ones, so these figures depend on its size.", "The shares of the highest filled and the lowest empty state are means over any states that are degenerate with them. Those within 0.3 eV can differ, since a flatter band nearby can outweigh that state.", "The rest of the states lies in shells that aren't named, such as most elements' outer s, or in no orbital, as between the atoms. Most metals' empty p shells aren't projected on, so their neighbours' counts and shares take in part of that weight.", "These states are calculated without spin–orbit coupling, which would split Sb 5p.", "The remaining notes are on the crystal's structure and ground state.", "A real form can lie above another if it is made at high pressure or temperature. DFT can also misrank two forms, as r²SCAN puts rutile above anatase, and hcp Co above bcc.", "In our tests on oxides of divalent Mn or Ni, the gap in r²SCAN with a U was mostly too narrow, by up to 1.8 eV.", "r²SCAN+U can choose the wrong magnetic order, or give one to a crystal that really has none."], "caution": "The crystal's structure or ground state is in some doubt; see the notes after the results.", "values": {"filled_shells": {"Mn 3d": {"electrons_per_atom": 5.1, "centre_eV": -2.73, "lower_mark_eV": -4.3, "upper_mark_eV": -1.1}, "Sb 5s": {"electrons_per_atom": 0.6, "centre_eV": -10.24, "lower_mark_eV": -11.4, "upper_mark_eV": -7.1}, "Sb 5p": {"electrons_per_atom": 1.1, "centre_eV": -6.85, "lower_mark_eV": -9.2, "upper_mark_eV": -4.3}, "O 2p": {"electrons_per_atom": 5.1, "centre_eV": -4.18, "lower_mark_eV": -7.8, "upper_mark_eV": -1.7}}, "shares_within_0.3_eV_of_the_valence_band_top_percent": {"O 2p": 53, "Mn 3d": 39, "the rest": 8}, "shares_within_0.3_eV_of_the_conduction_band_bottom_percent": {"Sb 5s": 41, "O 2p": 22, "Mn 3d": 2, "Sb 5p": 1, "the rest": 34}, "shares_of_the_highest_filled_state_percent": {"O 2p": 55, "Mn 3d": 37, "the rest": 8}, "shares_of_the_lowest_empty_state_percent": {"Sb 5s": 41, "O 2p": 19, "Mn 3d": 3, "the rest": 37}}, "structure": {"origin_choice": 2, "cell": {"a": 10.164}, "sites": [["Mn", "16c", 0, 0, 0], ["Sb", "16d", 0.5, 0.5, 0.5], ["O", "8a", 0.125, 0.125, 0.125], ["O", "48f", 0.4235, 0.125, 0.125]], "relaxed_in": "r²SCAN+U (U = 1.7 eV on Mn)", "starting_structure": "a calculated one from the Materials Project"}, "ground_state": {"method": "r²SCAN+U", "program": "our DFT code", "energy_above_hull_meV_per_atom": 33, "magnetic_order": "antiferromagnetic"}, "notes_on_the_results": {"notes": ["The remaining notes are on the crystal's structure and ground state.", "Another structure of this formula, a measured one (COD 8104321) in space group P3_121, lies 12 meV per atom below the crystal."]}, "run_times": {"this_property": ["Our DFT code, r²SCAN+U single point with density of states (44 atoms, 48 k-points, 384-point k-mesh for the density of states, spin-polarised): 6.0 min on 16 vCPUs (AMD EPYC)."]}}